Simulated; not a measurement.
{"formula": "Sr4PdCu3", "space_group": "Pmm2", "property": "orbital make-up of the electronic states", "method": {"name": "r²SCAN, with Löwdin's projections of the states", "program": "our DFT code", "known_error": "In our tests on 61 crystals, our DFT code and VASP agreed within 0.05 eV on a centre and 1 point on a share nine times in ten, but another choice of orbitals often changes a share by 10 to 60% of itself, and typically moves a centre by 0.1 eV, or by 0.3 for an early metal's d and 0.7 for a metal's p."}, "notes": ["Our DFT code projects the states on free atoms' orbitals, made orthogonal by Löwdin's method, and our own script averages over energy, so counts and shares are approximate.", "A shell's centre is the mean energy of the middle 80% of its filled states, over all its element's atoms, and its marks are the means around their 10% and 90% points. Its count includes its share of the bonds, so a formally empty shell has one too.", "Energies are from the Fermi level, and states are counted down to −12 eV. A shell may have gaps between its marks, so its centre is a mean and needn't be a level. Weight in a distant band can pull a mark far out, and the centre too.", "Densities of states are of both spins, and are converged to about 5%, except beside narrow peaks and in dips. Those at the Fermi level are averaged over about 0.1 eV, so beside a steep edge they take in its tail.", "The rest of the states lies in shells that aren't named, such as most elements' outer s, or in no orbital, as between the atoms. Most metals' empty p shells aren't projected on, so their neighbours' counts and shares take in part of that weight.", "The empty d shell of Sr is projected on for the shares, and not for the counts.", "The d shell of Sr is wide enough to take in part of the neighbours' states, so its weight at the Fermi level can be too high."], "structure": {"cell": {"a": 4.395, "b": 4.408, "c": 11.588}, "sites": [["Sr", "1a", 0, 0, 0], ["Sr", "1b", 0, 0.5, 0.2828], ["Sr", "1c", 0.5, 0, 0.5093], ["Sr", "1d", 0.5, 0.5, 0.782], ["Pd", "1a", 0, 0, 0.7049], ["Cu", "1b", 0, 0.5, 0.5847], ["Cu", "1c", 0.5, 0, 0.1916], ["Cu", "1d", 0.5, 0.5, 0.0922]], "relaxed_in": "r²SCAN", "starting_structure": "a calculated one from the Alexandria database"}, "values": {"filled_shells": {"Pd 4d": {"electrons_per_atom": 9.7, "centre_eV": -2.81, "lower_mark_eV": -3.5, "upper_mark_eV": -1.9}, "Cu 3d": {"electrons_per_atom": 9.9, "centre_eV": -2.86, "lower_mark_eV": -3.4, "upper_mark_eV": -2.2}}, "states_at_the_fermi_level_per_eV_per_atom": 0.45, "mean_states_per_eV_per_atom_in_ranges_from_the_fermi_level": {"−1.5 to 0 eV": 0.41, "−0.3 to 0 eV": 0.45, "0 to 0.3 eV": 0.53, "0 to 1.5 eV": 0.83}, "shares_at_the_fermi_level_percent": {"Sr 4d": 54, "Cu 3d": 4, "Pd 4d": 3, "the rest": 39}, "states_at_the_fermi_level_per_eV_per_atom_of_its_element": {"Sr 4d": 0.48, "Pd 4d": 0.099, "Cu 3d": 0.053}}, "ground_state": {"method": "r²SCAN", "program": "our DFT code", "energy_above_hull_meV_per_atom": 26, "magnetic_order": "none"}, "notes_on_the_results": {"notes": ["Within 1.5 eV of the Fermi level the density of states, per eV and atom and averaged over about 0.1 eV, is highest (1.41) at the upper end of that range. Within 1.5 eV of the Fermi level it is lowest (0.17) at −0.95 eV."]}, "run_times": {"this_property": ["Our DFT code, r²SCAN single point with density of states, 2 runs (8 atoms, 192 k-points, 1,350-point k-mesh for the density of states): 48 to 60 s each on 16 vCPUs (AMD EPYC).", "Of these, the runs added for the analysis of the shells (methods run: r²SCAN) used 16 vCPU-minutes.", "Of these, the runs added for the analysis of the Fermi level (methods run: r²SCAN) used 13 vCPU-minutes.", "A calculation may also rest on runs that weren't added for it."]}}